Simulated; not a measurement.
{"formula": "Ni3Bi2S2", "space_group": "R-3m", "property": "relaxed structure and formation energy", "method": {"name": "r²SCAN", "program": "dft", "known_error": "On compounds other than oxides and halides in our tests, it missed measured formation enthalpies by 0.06 eV per atom and volumes by 1.6% on average. Its competing phases and elements may have used any of our builds. Put on one zero, their energies agreed within 0.13 meV per atom in nine of ten, but about one magnetic run in fifty ended in another state."}, "notes": ["A learned potential took the relaxation's first steps, and DFT finished it. No distortion of lower symmetry was looked for, except any that an order of spins or orbitals brings, so the crystal may be unstable against one.", "The values with spin–orbit coupling rest on a further run, with no atom moved. All the others leave it out. In our tests on four compounds of Pb, formation energies lay 0.12 eV per atom below measured enthalpies on average without the coupling, and 0.03 below with it.", "The hull is built from a list of measured and predicted phases of these elements, in the same method. Most of those were relaxed by a learned potential and then loosely by DFT, which in a few left the potential's cell as it was.", "In our tests the cohesive energies of 22 transition metals missed by 0.4 eV per atom on average, and a compound carries its elements' errors in proportion.", "Without spin–orbit coupling, which lowers free atoms of Tl, Pb, Bi and Po, the cohesive energy is too high.", "The states at the Fermi level are averaged over about 0.1 eV.", "A label such as Bi1 counts that element's sites, in the structure's order.", "The relaxed crystal is itself among the listed phases, one from the Materials Project."], "values": {"formation_energy_eV_per_atom": -0.261, "energy_above_hull_meV_per_atom": 57, "cohesive_energy_eV_per_atom": 3.75, "band_gap_eV": 0.0, "states_at_fermi_level_per_eV_per_atom": 0.41, "unenhanced_sommerfeld_coefficient_mJ_per_K2_per_mol_of_atoms": 0.97, "density_g_per_cm3": 8.68, "volume_Å3_per_atom": 17.99, "magnetic_order": "none", "formation_energy_with_spin_orbit_eV_per_atom": -0.23, "band_gap_with_spin_orbit_eV": 0.0, "states_at_fermi_level_with_spin_orbit_per_eV_per_atom": 0.48, "dimensions_of_bonding": 3, "is_polar": false, "nearest_neighbours_Å": {"Ni–S": 2.16, "Ni–Bi": 2.73}, "neighbours": {"Ni": "2 S at 2.16 Å (180° apart), 4 Bi (2 at 2.73 and 2 at 2.90 Å) and 4 Ni at 2.90 Å", "Bi1": "6 Ni at 2.73 Å", "Bi2": "6 Ni at 2.90 Å and 2 S at 2.94 Å", "S": "3 Ni at 2.16 Å and 1 Bi at 2.94 Å"}, "shortest_distances_of_other_pairs_Å": {"Bi–Bi": 3.99}, "lowest_mixture_of_other_formulas": [{"formula": "Ni3S2", "space_group": "R32", "share_of_atoms": 0.714, "formation_energy_eV_per_atom": -0.432, "structure_is_from": "the Materials Project"}, {"formula": "Bi", "share_of_atoms": 0.286}], "energy_above_that_mixture_meV_per_atom": 47}, "measured": ["Measured on Ni3Bi2S2 (C2/m): band gap 0 eV (a metal, no gap).", "Measured on Ni3Bi2S2 (parkerite, Pmc21): density 8.4 g/cm³.", "Measured on Ni3Bi2S2 (C2/m): volume 18.28 Å³/atom (diffraction)."], "structure": {"cell": {"a": 5.807, "c": 12.936}, "sites": [["Ni", "9d", 0.5, 0, 0.5], ["Bi", "3a", 0, 0, 0], ["Bi", "3b", 0, 0, 0.5], ["S", "6c", 0, 0, 0.2725]], "relaxed_in": "r²SCAN", "before_relaxation": {"source": "a calculated one from the Materials Project", "space_group": "R-3m", "cell": {"a": 5.819, "c": 13.252}, "sites": [["Ni", "9d", 0.5, 0, 0.5], ["Bi", "3a", 0, 0, 0], ["Bi", "3b", 0, 0, 0.5], ["S", "6c", 0, 0, 0.2717]]}}, "notes_on_the_results": {"notes": ["The formation energy is relative to ferromagnetic fcc Ni, rhombohedral Bi and orthorhombic S₈.", "The crystal lies 57 meV per atom above another structure of this formula, one from the Materials Project in space group C2/m. That structure has a formation energy of −0.318 eV per atom and 18.4 Å³ per atom, and is listed with 14 atoms in its primitive cell. On its own mesh of k-points, that structure's gap is zero in r²SCAN. The Materials Project or the COD lists a sample in that space group.", "No lower state came from starting with parallel spins."]}, "run_times": {"relaxation_and_ground_state": ["The learned potential PET-OMat, first guess at the structure, which DFT may not use (7 atoms): 11 s on 4 vCPUs (AMD EPYC).", "r²SCAN single point, 5 runs (7 atoms): from 7 s (80 k-points, spin-polarised) to 22 s (7×7×7 k-mesh, spin-polarised, light settings) on 4 vCPUs (Intel Xeon), summing to 60 s.", "r²SCAN relaxation (7 atoms, 7×7×7 k-mesh, 5 steps): 13 s on 4 vCPUs (Intel Xeon).", "r²SCAN single point with band energies (7 atoms, 7×7×7 k-mesh, bands at 189 k-points): 15 s on 4 vCPUs (AMD EPYC).", "r²SCAN single point with density of states (7 atoms, 175 k-points, 1,400-point k-mesh for the density of states): 12 s on 4 vCPUs (AMD EPYC).", "r²SCAN+SOC single point with density of states (7 atoms, 175 k-points, 1,400-point k-mesh for the density of states): 28 s on 16 vCPUs (Intel Xeon).", "Together these used 15 vCPU-minutes."]}}